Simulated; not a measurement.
{"formula": "Ba2CaCuGa2F14", "space_group": "C2/c", "property": "band gap and magnetic moments under pressure", "method": {"name": "r²SCAN, from cells of slightly less and more volume with the shape and atoms relaxed, at 0 K", "program": "dft", "known_error": "In our tests of r²SCAN on nine mostly stiff crystals without moments, the gap's dE/d ln V was on average 1.0 eV from the measured one and its dE/dP 7 meV per GPa, though a soft crystal's error per GPa can be many times that, and those tests say nothing of a magnet's slopes."}, "notes": ["The remaining notes are on the crystal's structure and ground state.", "r²SCAN can choose the wrong magnetic order, or give one to a crystal that really has none."], "caution": "Some of these results are doubtful; see the notes after them.", "structure": {"cell": {"a": 13.759, "b": 5.327, "c": 14.685, "beta": 91.78}, "sites": [["Ba", "8f", 0.1908, 0.4356, 0.1206], ["Ca", "4e", 0, 0.9189, 0.25], ["Cu", "4a", 0, 0, 0], ["Ga", "8f", 0.1203, 0.4767, 0.3758], ["F", "8f", 0.0073, 0.4335, 0.6548], ["F", "8f", 0.0552, 0.059, 0.1158], ["F", "8f", 0.0846, 0.2933, 0.481], ["F", "8f", 0.1221, 0.2043, 0.2945], ["F", "8f", 0.1336, 0.2338, 0.9529], ["F", "8f", 0.1583, 0.3042, 0.7778], ["F", "8f", 0.2492, 0.0822, 0.5933]], "relaxed_in": "r²SCAN", "starting_structure": "a calculated one from the Materials Project"}, "values": {"gap_slope_with_pressure_meV_per_GPa": null, "gap_slope_with_log_volume_eV": null, "least_direct_gap_slope_with_log_volume_eV": null, "log_moment_slope_with_log_volume": 0.13, "hydrostatic_bulk_modulus_GPa": 62.0}, "ground_state": {"method": "r²SCAN", "program": "dft", "energy_above_hull_meV_per_atom": 0, "band_gap_eV": 1.77, "magnetic_order": "ferromagnetic", "kind_of_order_is_decided_in_this_method": false}, "notes_on_the_results": {"notes": ["With 2% less and more volume (steps of 0.02 in ln V), and the shape and atoms relaxed, in the same magnetic order, the pressure changes by +1.34 and −1.14 GPa, which is a bulk modulus of 62.0 GPa. Each 1% of volume changes a by 0.39%, b by 0.28% and c by 0.33%, and the angles too.", "The r²SCAN gap changes by −58 meV when squeezed and by +72 meV when stretched. Those make no single slope. The squeezed side alone gives a dE/d ln V of 2.89 eV and the stretched side 3.59, and neither counts as a result.", "The least direct gap changes by −58 meV when squeezed and by +72 meV when stretched. Those make no single slope. The squeezed side alone gives a dE/d ln V of 2.89 eV and the stretched side 3.59, and neither counts as a result.", "The integral of the spin density's size, which is 0.05 μB per atom, changes by −0.22% when squeezed and by +0.29% when stretched, so d ln m/d ln V is 0.13. The net moment doesn't change.", "The remaining notes are on the crystal's structure and ground state.", "The magnetic order is undecided, since the lowest states are too close to rank with confidence.", "Without a U, the gap in r²SCAN of a compound with moments on an open d shell can be several times too narrow."]}, "run_times": {"this_property": ["r²SCAN relaxation in a fixed cell, 7 runs (40 atoms, 80 k-points, spin-polarised): from 53 s (3 steps) to 2.8 min (4 steps) on 16 vCPUs, summing to 12 min.", "r²SCAN single point with band energies, 3 runs (40 atoms, 80 k-points, bands at 36 k-points, spin-polarised): 41 to 57 s each on 16 vCPUs, summing to 2.4 min.", "Together these used 3.9 vCPU-hours."]}}